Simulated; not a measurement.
{"formula": "Ba3(BO3)2", "space_group": "Pnnm", "property": "Bader charges", "method": {"name": "r²SCAN, with Bader's analysis of the density", "program": "our DFT code", "known_error": "In our tests on over 100 crystals, our DFT code's and VASP's mean charges of an element differed by 0.01 e in the median, and by about 0.3 e at most, in perchlorates, where our DFT code's match a calculation with all the electrons."}, "notes": ["A Bader charge is not an oxidation state: in a salt it's usually smaller, and in an alloy it also counts how the atoms share the space.", "Our own script averages the atoms' charges, and gives any maximum of the density on a bond between two like atoms of a non-metal or metalloid to those atoms.", "The remaining notes are on the crystal's structure and ground state.", "The gap in r²SCAN is typically 20 to 30% too narrow, by our tests."], "caution": "The crystal's structure or ground state is in some doubt; see the notes after the results.", "values": {"mean_charges_e": {"Ba": 1.61, "B": 2.39, "O": -1.6}, "mean_basin_volumes_Å3": {"Ba": 26.2, "B": 1.7, "O": 17.6}}, "structure": {"cell": {"a": 5.157, "b": 7.095, "c": 10.273}, "sites": [["Ba", "2a", 0, 0, 0], ["Ba", "4f", 0, 0.5, 0.1887], ["B", "4g", 0.4762, 0.2661, 0], ["O", "4g", 0.2648, 0.6849, 0], ["O", "8h", 0.1534, 0.7327, 0.3831]], "relaxed_in": "r²SCAN", "starting_structure": "a calculated one from the Materials Project"}, "ground_state": {"method": "r²SCAN", "program": "our DFT code", "energy_above_hull_meV_per_atom": 71, "magnetic_order": "none"}, "notes_on_the_results": {"notes": ["The remaining notes are on the crystal's structure and ground state.", "The crystal lies 71 meV per atom above another structure of this formula, one from our own calculations in space group C2/c."]}, "run_times": {"this_property": ["Our DFT code, r²SCAN single point with Bader charges (22 atoms, 108 k-points): 64 s on 4 vCPUs (Intel Xeon)."]}}